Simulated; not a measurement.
{"formula": "PtGe", "space_group": "Pnma", "property": "core-level shift in X-ray photoemission", "of": {"line": "Pt 4f", "reference": "platinum, in space group 225"}, "method": {"name": "r²SCAN without spin–orbit coupling, with a core electron lifted to the Fermi level on one atom in a supercell of 32 atoms, and the valence electrons relaxed (ΔSCF). Our own script subtracts the reference crystal's result", "program": "VASP 6.6.1", "known_error": "In our tests on 43 lines of metals it missed the measured shifts by 0.3 eV on average, and Pd's and Pt's in intermetallics were about 0.6 too high."}, "notes": ["A positive shift is a higher binding energy than the reference's. The initial-state part is from the level's depth in the ground state, and the screening part is positive where the hole is screened less well than in the reference. Satellites, vibrations and surfaces are left out.", "The level's depth is from the crystal's own cell, and the screening part from two runs of the supercell with the same settings, with the hole and without. There the hole's atom is a species of its own, and the others may have softer PAW files.", "The reference was calculated at its measured structure."], "values": {"binding_energy_from_the_fermi_level_eV": 72.43, "binding_energy_shift_eV": 1.36, "initial_state_part_eV": 0.73, "screening_part_eV": 0.63, "counted_from": "the Fermi level", "reference_counted_from": "the Fermi level"}, "structure": {"cell": {"a": 5.777, "b": 3.712, "c": 6.125}, "sites": [["Pt", "4c", 0.003, 0.25, 0.1935], ["Ge", "4c", 0.3131, 0.25, 0.9129]], "relaxed_in": "r²SCAN", "starting_structure": "a measured one from the Crystallography Open Database"}, "ground_state": {"method": "r²SCAN", "program": "our DFT code", "energy_above_hull_meV_per_atom": 0, "magnetic_order": "none"}, "run_times": {"this_property": ["VASP, r²SCAN ground state with its core levels, 2 runs: 17 s (1 atom, 24×24×24 k-mesh) and 83 s (8 atoms, 648 k-points) on 16 vCPUs (AMD EPYC).", "VASP, r²SCAN ΔSCF core-level binding energy from a ground state and a core-hole run, 2 runs (4×4×4 k-mesh): 4.8 min (27 atoms) and 5.6 min (32 atoms) on 16 vCPUs (AMD EPYC).", "Together these used 3.2 vCPU-hours.", "Its runs, timed or not, include those on its reference."]}}